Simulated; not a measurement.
{"series": "Selective deposition: a molecule's loss from a layer of hexyne [3-hexyne] on Cu₂O(100) with 5.6 bridging OH per nm² (a model of copper's native oxide), by each co-reactant", "what_changes": "the co-reactant", "about": "These values are gathered from the members' own records, and the series may have further members that aren't given here. A pair of members is compared in the methods that have both. The methods disagree on it if two put it in opposite orders, each by more than any stated margin, and it's otherwise too close to tell if one is within that margin. Signs are counted likewise. A percentage is null where the mean size is within the margin. Agreement between methods doesn't show that they're right.", "quantities": [{"quantity": "the energy of the fastest reaction's top, from the reactants, in eV", "methods_and_checks": ["Each member is the first loss from one small, full layer, of a molecule from its better-held half (or of the nearest pairs, for a disulfide). A molecule's going back as it came is left out of the losses by heat. Which sorts were searched depends on what lies near those molecules, such as a proton of the face's, so a difference between members may be their packings' doing. A lower path, or another reaction altogether, may exist. Plane-wave PAW DFT on slabs in the DFT code. Learned potentials proposed the structures, r²SCAN+rVV10 converged them, and any other method is a single point on those. Energies have no zero-point terms. The fastest of the searched reactions is taken for each member, by transition-state theory at 250 °C and 10 Pa, so its sort can change along the series. No rate can exceed the gas's collisions with a site. A star marks what is bound to the surface, and an amorphous face is one small patch, whose sites may not be typical. A product can fall back until its by-product leaves, or until a further step uses it up, which is assumed to take a second. An H atom that splits off an arriving molecule on a metal is assumed not to return. This method's transition states missed our check against measurements: r²SCAN+rVV10 put 18 of 19, mostly of small molecules on silicon and metals, lower against the gas than experiments do, and was off by 0.38 eV on average (76% of their mean size, or 3.7 decades in a rate at 250 °C), and rev-vdW-DF2 by 0.30 eV (59%). A second check judged r²SCAN+rVV10's mean errors by pass marks that we fixed beforehand. Its measurements are mostly of small molecules, and its desorptions mostly of weakly bound ones, near 200 K. The 55 free-energy barriers to desorption from metals were 22% off, mostly too high, which passes, but is no better than guessing one value for all (rev-vdW-DF2 was 30% off, mostly too low, and misses). Without Au and Ag r²SCAN+rVV10's error is 32%, which would miss. The 31 on bare oxides and graphite were 18% off, which passes (rev-vdW-DF2 was 29% off, and misses). The 20 prefactors of desorption were 1.5 decades off, mostly too high, which only just passes, but is no better than guessing one value for all. The 16 free-energy barriers to a first reaction on metals were 26% off, mostly too low, which misses (rev-vdW-DF2 was 26% off, mostly too low, and misses). The 14 free-energy barriers to a layer's decomposition on metals were 51% off, mostly too high, which misses, and is no better than guessing one value for all (rev-vdW-DF2 was 50% off, and misses). The worst was four times too high, in a perfect layer that left its fragments no free site, and 3 more layers gave no value. The 10 chances that a precursor reacts at a collision were 4.2 decades off, too high in 8, which misses, and is no better than guessing one value for all (rev-vdW-DF2 was 4.0 decades off, too high in 8, and misses). About half of those references are our estimates from the dose that saturates a face, whereas the calculation is for its best site. The 12 chances that H₂ or CH₄ reacts at a collision with a metal were 1.6 decades off, too high in 12, which passes (rev-vdW-DF2 was 1.0 decades off, too high in 10, and passes). The 43 full layers' densities were 27% off, which misses. On metals the outcome was right for 42 of 43 molecules that react on heating, and 18 of 27 that leave whole, which misses. Another 5 of its slowest cases hadn't ended. No rate was checked for a precursor of Mo, Ru or Hf, on a native oxide, or for any precursor on a layer. These are calculated steps on ideal slabs, and no forecast of whether or where a film grows, even where the methods agree. A rule that we built on such steps called 22 of 50 published cases of selective deposition rightly (44%), where always saying “no selectivity” gets 25."], "members": [{"member": "H₂ [hydrogen]", "note": "C₆H₁₁O* + H₂ → C₆H₁₂O + H*. Its top has no imaginary vibration among the atoms that were moved, so it's very flat, or needs more of the face to move. Where a top has no imaginary vibration, its softest one is taken as the reaction's. The C₆H₁₂O that leaves is the enol. The ketone wasn't searched, and may leave sooner.", "r²SCAN+rVV10": 0.96, "rev-vdW-DF2": 0.96, "optB88-vdW": 1.0, "HSE06-D3(BJ)": 1.01}, {"member": "H₂O [water]", "note": "C₆H₁₁O* + H₂O → C₆H₁₂O + OH*. In r²SCAN+rVV10 its products lie 0.22 eV above that top, which can matter more to its rate. The C₆H₁₂O that leaves is the enol. The ketone wasn't searched, and may leave sooner.", "r²SCAN+rVV10": 0.27, "rev-vdW-DF2": 0.41, "optB88-vdW": 0.38, "HSE06-D3(BJ)": 0.43}], "agreement": {"margin": 0.03, "all methods": {"on_each_member's_sign": {"agree": 2, "disagree": 0}, "on_each_pair's_order": {"agree": 1, "disagree": 0}}, "rev-vdW-DF2 against r²SCAN+rVV10": {"on_each_member's_sign": {"agree": 2, "disagree": 0}, "on_each_pair's_order": {"agree": 1, "disagree": 0}, "mean_difference": 0.07, "mean_absolute_difference_as_percent_of_the_mean_size": 11.4, "mean_absolute_difference_in_changes_between_members_as_percent_of_their_mean_size": 20.3}, "optB88-vdW against r²SCAN+rVV10": {"on_each_member's_sign": {"agree": 2, "disagree": 0}, "on_each_pair's_order": {"agree": 1, "disagree": 0}, "mean_difference": 0.075, "mean_absolute_difference_as_percent_of_the_mean_size": 12.2, "mean_absolute_difference_in_changes_between_members_as_percent_of_their_mean_size": 10.1}, "HSE06-D3(BJ) against r²SCAN+rVV10": {"on_each_member's_sign": {"agree": 2, "disagree": 0}, "on_each_pair's_order": {"agree": 1, "disagree": 0}, "mean_difference": 0.105, "mean_absolute_difference_as_percent_of_the_mean_size": 17.1, "mean_absolute_difference_in_changes_between_members_as_percent_of_their_mean_size": 15.9}}}, {"quantity": "the fastest reaction's barrier from the bound molecule, in eV", "methods_and_checks": ["Each member is the first loss from one small, full layer, of a molecule from its better-held half (or of the nearest pairs, for a disulfide). A molecule's going back as it came is left out of the losses by heat. Which sorts were searched depends on what lies near those molecules, such as a proton of the face's, so a difference between members may be their packings' doing. A lower path, or another reaction altogether, may exist. Plane-wave PAW DFT on slabs in the DFT code. Learned potentials proposed the structures, r²SCAN+rVV10 converged them, and any other method is a single point on those. Energies have no zero-point terms. The fastest of the searched reactions is taken for each member, by transition-state theory at 250 °C and 10 Pa, so its sort can change along the series. No rate can exceed the gas's collisions with a site. A star marks what is bound to the surface, and an amorphous face is one small patch, whose sites may not be typical. A product can fall back until its by-product leaves, or until a further step uses it up, which is assumed to take a second. An H atom that splits off an arriving molecule on a metal is assumed not to return. This method's transition states missed our check against measurements: r²SCAN+rVV10 put 18 of 19, mostly of small molecules on silicon and metals, lower against the gas than experiments do, and was off by 0.38 eV on average (76% of their mean size, or 3.7 decades in a rate at 250 °C), and rev-vdW-DF2 by 0.30 eV (59%). A second check judged r²SCAN+rVV10's mean errors by pass marks that we fixed beforehand. Its measurements are mostly of small molecules, and its desorptions mostly of weakly bound ones, near 200 K. The 55 free-energy barriers to desorption from metals were 22% off, mostly too high, which passes, but is no better than guessing one value for all (rev-vdW-DF2 was 30% off, mostly too low, and misses). Without Au and Ag r²SCAN+rVV10's error is 32%, which would miss. The 31 on bare oxides and graphite were 18% off, which passes (rev-vdW-DF2 was 29% off, and misses). The 20 prefactors of desorption were 1.5 decades off, mostly too high, which only just passes, but is no better than guessing one value for all. The 16 free-energy barriers to a first reaction on metals were 26% off, mostly too low, which misses (rev-vdW-DF2 was 26% off, mostly too low, and misses). The 14 free-energy barriers to a layer's decomposition on metals were 51% off, mostly too high, which misses, and is no better than guessing one value for all (rev-vdW-DF2 was 50% off, and misses). The worst was four times too high, in a perfect layer that left its fragments no free site, and 3 more layers gave no value. The 10 chances that a precursor reacts at a collision were 4.2 decades off, too high in 8, which misses, and is no better than guessing one value for all (rev-vdW-DF2 was 4.0 decades off, too high in 8, and misses). About half of those references are our estimates from the dose that saturates a face, whereas the calculation is for its best site. The 12 chances that H₂ or CH₄ reacts at a collision with a metal were 1.6 decades off, too high in 12, which passes (rev-vdW-DF2 was 1.0 decades off, too high in 10, and passes). The 43 full layers' densities were 27% off, which misses. On metals the outcome was right for 42 of 43 molecules that react on heating, and 18 of 27 that leave whole, which misses. Another 5 of its slowest cases hadn't ended. No rate was checked for a precursor of Mo, Ru or Hf, on a native oxide, or for any precursor on a layer. These are calculated steps on ideal slabs, and no forecast of whether or where a film grows, even where the methods agree. A rule that we built on such steps called 22 of 50 published cases of selective deposition rightly (44%), where always saying “no selectivity” gets 25."], "members": [{"member": "H₂ [hydrogen]", "note": "C₆H₁₁O* + H₂ → C₆H₁₂O + H*. Its top has no imaginary vibration among the atoms that were moved, so it's very flat, or needs more of the face to move. Where a top has no imaginary vibration, its softest one is taken as the reaction's. The C₆H₁₂O that leaves is the enol. The ketone wasn't searched, and may leave sooner.", "r²SCAN+rVV10": 1.01, "rev-vdW-DF2": 1.0, "optB88-vdW": 1.07, "HSE06-D3(BJ)": 1.06}, {"member": "H₂O [water]", "note": "C₆H₁₁O* + H₂O → C₆H₁₂O + OH*. In r²SCAN+rVV10 its products lie 0.22 eV above that top, which can matter more to its rate. The C₆H₁₂O that leaves is the enol. The ketone wasn't searched, and may leave sooner.", "r²SCAN+rVV10": 0.85, "rev-vdW-DF2": 0.89, "optB88-vdW": 0.91, "HSE06-D3(BJ)": 0.91}], "agreement": {"margin": 0.03, "all methods": {"on_each_member's_sign": {"agree": 2, "disagree": 0}, "on_each_pair's_order": {"agree": 1, "disagree": 0}}, "rev-vdW-DF2 against r²SCAN+rVV10": {"on_each_member's_sign": {"agree": 2, "disagree": 0}, "on_each_pair's_order": {"agree": 1, "disagree": 0}, "mean_difference": 0.015, "mean_absolute_difference_as_percent_of_the_mean_size": 2.7, "mean_absolute_difference_in_changes_between_members_as_percent_of_their_mean_size": 31.3}, "optB88-vdW against r²SCAN+rVV10": {"on_each_member's_sign": {"agree": 2, "disagree": 0}, "on_each_pair's_order": {"agree": 1, "disagree": 0}, "mean_difference": 0.06, "mean_absolute_difference_as_percent_of_the_mean_size": 6.5, "mean_absolute_difference_in_changes_between_members_as_percent_of_their_mean_size": 0.0}, "HSE06-D3(BJ) against r²SCAN+rVV10": {"on_each_member's_sign": {"agree": 2, "disagree": 0}, "on_each_pair's_order": {"agree": 1, "disagree": 0}, "mean_difference": 0.055, "mean_absolute_difference_as_percent_of_the_mean_size": 5.9, "mean_absolute_difference_in_changes_between_members_as_percent_of_their_mean_size": 6.3}}}, {"quantity": "the fastest reaction's effective free-energy barrier G at 250 °C and 10 Pa, in eV, such that its rate for a site is (kT/h) exp(−G/kT)", "methods_and_checks": ["Each member is the first loss from one small, full layer, of a molecule from its better-held half (or of the nearest pairs, for a disulfide). A molecule's going back as it came is left out of the losses by heat. Which sorts were searched depends on what lies near those molecules, such as a proton of the face's, so a difference between members may be their packings' doing. A lower path, or another reaction altogether, may exist. Plane-wave PAW DFT on slabs in the DFT code. Learned potentials proposed the structures, r²SCAN+rVV10 converged them, and any other method is a single point on those. Energies have no zero-point terms. The fastest of the searched reactions is taken for each member, by transition-state theory at 250 °C and 10 Pa, so its sort can change along the series. No rate can exceed the gas's collisions with a site. A star marks what is bound to the surface, and an amorphous face is one small patch, whose sites may not be typical. A product can fall back until its by-product leaves, or until a further step uses it up, which is assumed to take a second. An H atom that splits off an arriving molecule on a metal is assumed not to return. This method's transition states missed our check against measurements: r²SCAN+rVV10 put 18 of 19, mostly of small molecules on silicon and metals, lower against the gas than experiments do, and was off by 0.38 eV on average (76% of their mean size, or 3.7 decades in a rate at 250 °C), and rev-vdW-DF2 by 0.30 eV (59%). A second check judged r²SCAN+rVV10's mean errors by pass marks that we fixed beforehand. Its measurements are mostly of small molecules, and its desorptions mostly of weakly bound ones, near 200 K. The 55 free-energy barriers to desorption from metals were 22% off, mostly too high, which passes, but is no better than guessing one value for all (rev-vdW-DF2 was 30% off, mostly too low, and misses). Without Au and Ag r²SCAN+rVV10's error is 32%, which would miss. The 31 on bare oxides and graphite were 18% off, which passes (rev-vdW-DF2 was 29% off, and misses). The 20 prefactors of desorption were 1.5 decades off, mostly too high, which only just passes, but is no better than guessing one value for all. The 16 free-energy barriers to a first reaction on metals were 26% off, mostly too low, which misses (rev-vdW-DF2 was 26% off, mostly too low, and misses). The 14 free-energy barriers to a layer's decomposition on metals were 51% off, mostly too high, which misses, and is no better than guessing one value for all (rev-vdW-DF2 was 50% off, and misses). The worst was four times too high, in a perfect layer that left its fragments no free site, and 3 more layers gave no value. The 10 chances that a precursor reacts at a collision were 4.2 decades off, too high in 8, which misses, and is no better than guessing one value for all (rev-vdW-DF2 was 4.0 decades off, too high in 8, and misses). About half of those references are our estimates from the dose that saturates a face, whereas the calculation is for its best site. The 12 chances that H₂ or CH₄ reacts at a collision with a metal were 1.6 decades off, too high in 12, which passes (rev-vdW-DF2 was 1.0 decades off, too high in 10, and passes). The 43 full layers' densities were 27% off, which misses. On metals the outcome was right for 42 of 43 molecules that react on heating, and 18 of 27 that leave whole, which misses. Another 5 of its slowest cases hadn't ended. No rate was checked for a precursor of Mo, Ru or Hf, on a native oxide, or for any precursor on a layer. These are calculated steps on ideal slabs, and no forecast of whether or where a film grows, even where the methods agree. A rule that we built on such steps called 22 of 50 published cases of selective deposition rightly (44%), where always saying “no selectivity” gets 25."], "members": [{"member": "H₂ [hydrogen]", "note": "C₆H₁₁O* + H₂ → C₆H₁₂O + H*. Its top has no imaginary vibration among the atoms that were moved, so it's very flat, or needs more of the face to move. Where a top has no imaginary vibration, its softest one is taken as the reaction's. In r²SCAN+rVV10 that rate is 10^-7.7 s⁻¹. The C₆H₁₂O that leaves is the enol. The ketone wasn't searched, and may leave sooner.", "r²SCAN+rVV10": 2.15, "rev-vdW-DF2": 2.15, "optB88-vdW": 2.19, "HSE06-D3(BJ)": 2.2}, {"member": "H₂O [water]", "note": "C₆H₁₁O* + H₂O → C₆H₁₂O + OH*. In r²SCAN+rVV10 its products lie 0.22 eV above that top, which can matter more to its rate. In r²SCAN+rVV10 that rate is 10^-2.5 s⁻¹. The C₆H₁₂O that leaves is the enol. The ketone wasn't searched, and may leave sooner.", "r²SCAN+rVV10": 1.62, "rev-vdW-DF2": 1.75, "optB88-vdW": 1.73, "HSE06-D3(BJ)": 1.77}], "agreement": {"margin": 0.05, "all methods": {"on_each_member's_sign": {"agree": 2, "disagree": 0}, "on_each_pair's_order": {"agree": 1, "disagree": 0}}, "rev-vdW-DF2 against r²SCAN+rVV10": {"on_each_member's_sign": {"agree": 2, "disagree": 0}, "on_each_pair's_order": {"agree": 1, "disagree": 0}, "mean_difference": 0.065, "mean_absolute_difference_as_percent_of_the_mean_size": 3.4, "mean_absolute_difference_in_changes_between_members_as_percent_of_their_mean_size": 24.5}, "optB88-vdW against r²SCAN+rVV10": {"on_each_member's_sign": {"agree": 2, "disagree": 0}, "on_each_pair's_order": {"agree": 1, "disagree": 0}, "mean_difference": 0.075, "mean_absolute_difference_as_percent_of_the_mean_size": 4.0, "mean_absolute_difference_in_changes_between_members_as_percent_of_their_mean_size": 13.2}, "HSE06-D3(BJ) against r²SCAN+rVV10": {"on_each_member's_sign": {"agree": 2, "disagree": 0}, "on_each_pair's_order": {"agree": 1, "disagree": 0}, "mean_difference": 0.1, "mean_absolute_difference_as_percent_of_the_mean_size": 5.3, "mean_absolute_difference_in_changes_between_members_as_percent_of_their_mean_size": 18.9}}}]}